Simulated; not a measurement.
{"title": "The residual resistivity of RhAl (CsCl type) with N between the sites, 6.1 for each 100 of all its sites", "composition, at.%": {"Rh": 47.1, "Al": 47.1, "N": 5.8}, "the perfect crystal": "RhAl (CsCl type), Pm-3m (221)", "series": ["The residual resistivity of RhAl (CsCl type) with N between the sites", "The residual resistivity of RhAl (CsCl type) with defects, about 6 for each 100 of all the crystal's sites", "The residual resistivity of conductors with N between the sites, about 6 for each 100 of all the crystal's sites"], "method": "The Kubo–Greenwood formula, summed by our own script on the levels and velocities of plane-wave PAW DFT in VASP 6.6.1, in r²SCAN, PBEsol and LDA, all on structures that PBEsol relaxed at 520 eV on 2×2×2 k-points. Each method has one self-consistent run on each cell, on 8 other inequivalent k-points, at 400 eV, with a Gaussian smearing of 0.1 eV and the PBE PAW datasets N, Al and Rh. The runs have no spin, and no moments were tried. A periodic cell conducts perfectly by itself, so each one's conductivity, as a mean over directions, was summed with an added scattering rate η of 0.1 to 0.5 eV (a Lorentzian's half width), and fitted to 1/(ρ + aη) + cη. The result is the cells' mean ρ, and the extrapolation is our own. The atoms are at rest, so it leaves out phonons, as well as grain boundaries, surfaces, spin–orbit coupling and localisation beyond the cell.", "structures found by": "Three supercells of different shapes each had 106 Rh and 106 Al sites. In each, 13 N atoms were put at random, but at least 2.45 Å apart, on images of one place. That place is the lowest that the learned potential PET-MAD found for a lone one, by relaxing it from 4 holes and points between neighbours. Each cell was shaken and relaxed on PET-MAD, and PBEsol then relaxed its atoms and its cell. The disorder is frozen in, and wasn't annealed. We didn't calculate whether the crystal would hold so much, or would hold it in this form, so a real film may instead have other defects, clusters or a second phase.", "our tests": "We compared about 680 of our results with about 3 defects for each 100 sites, in PBEsol, with the dilute limit by another method and program, which they needn't match exactly. In hosts with ample carriers, about 530 defects with no spin gave a median of 0.99 times that limit, with four fifths between 0.78 and 1.22 times, and all between 0.3 and 2.5. Another 70 weak scatterers, whose limit is under 5 µΩ·cm, gave 0.8 to 2.3 times, and 34 that were run with spin 0.2 to 1.9. In semimetals and other hosts with few carriers, 46 gave 0.1 to 3.3 times. That leaves out the cases that we call unresolved and ten whose guests lay in another place, and no larger amount was compared. The functionals share these errors, so their spread is no bound on them.", "lab check": "This method narrowly passed its lab check on crystals. r²SCAN (or PBEsol, for three with moments) was off by a factor of 1.32 on average, where our limit for passing is 1.35, against the measured residual resistivities of 21 crystals with 2 to 26% of vacancies or solutes. It gave 0.6 to 1.3 times the measured value, but 3.5 times for one nitride whose perfect crystal is unstable. It put in the right order all ten pairs that differ only in amount, and whose measured values differ by over 20%. None had interstitials or exchanged atoms, and none was of NiAl, TiN, Ru, Mo, Rh or Ir.", "doubts": ["Some of these results are doubtful; see the notes after them."], "results": {"r²SCAN": {"the residual resistivity, in µΩ·cm": 177, "the same from each cell alone, µΩ·cm": [175, 157, 198], "the same from η of 0.2 to 0.6 eV, µΩ·cm": 180, "the same for the perfect crystal, which should give zero, µΩ·cm": 0.7, "states at the Fermi level, per eV and atom": 0.31, "the perfect crystal's states there": 0.23}, "PBEsol": {"the residual resistivity, in µΩ·cm": 175, "the same from each cell alone, µΩ·cm": [173, 157, 196], "the same from η of 0.2 to 0.6 eV, µΩ·cm": 178, "the same for the perfect crystal, which should give zero, µΩ·cm": 0.7, "states at the Fermi level, per eV and atom": 0.33, "the perfect crystal's states there": 0.25}, "LDA": {"the residual resistivity, in µΩ·cm": 174, "the same from each cell alone, µΩ·cm": [172, 156, 194], "the same from η of 0.2 to 0.6 eV, µΩ·cm": 177, "the same for the perfect crystal, which should give zero, µΩ·cm": 0.7, "states at the Fermi level, per eV and atom": 0.33, "the perfect crystal's states there": 0.25}}, "the methods' range, as % of their mean": 2, "the resistivity over the number of defects for each 100 of all the sites, µΩ·cm": {"r²SCAN": 29, "PBEsol": 29, "LDA": 28}, "the relaxed cells, in PBEsol": {"density, g/cm³": 7.96, "the perfect crystal's density, g/cm³": 8.22, "swelling over the perfect crystal with as many sites, % by volume (unsure by 0.5 points or more)": 4.7, "a guest's mean number of host atoms within 1.25 times its distance from the second nearest": {"Al": 2.4, "Rh": 2.7}, "the largest principal strain of any cell against the perfect crystal, at equal volumes, % (unsure by up to 2 points)": 3.4, "rms move of the atoms from their sites, Å": 0.16, "shortest and typical distance from an atom of the first element to the nearest of the second, Å": {"N–N": [2.63, 3.59], "N–Al": [1.79, 1.84], "N–Rh": [2.01, 2.11], "Al–Al": [2.68, 2.9], "Al–Rh": [2.35, 2.52], "Rh–Rh": [2.67, 2.92]}}, "the first cell": {"vectors, Å": [[-0.005, -12.285, 6.039], [2.974, -6.121, -12.038], [14.869, 3.07, 3.005]], "atoms, Å": [["N", 7.41, -6.09, -4.47], ["N", 4.38, -12.23, -7.53], ["N", 1.63, -3.01, -1.55], ["N", 4.36, -3.03, -1.65], ["N", 5.88, -10.66, -4.95], ["N", 16.28, -6.12, -1.5], ["N", 10.44, -3.06, -7.53], ["N", 11.87, -10.76, 4.54], ["N", 7.09, -9.17, 1.55], ["N", 13.41, -3.09, -1.5], ["N", 4.37, -7.61, 3.05], ["N", 16.59, -9.23, -4.59], ["N", 2.97, -4.62, 0.04], ["Al", 4.44, -10.42, -7.55], ["Al", 4.45, -16.85, -4.45], ["Al", 4.42, -13.9, -4.42], ["Al", 4.46, -13.84, -1.48], ["Al", 4.14, -10.71, -4.44], ["Al", 4.45, -10.8, -1.52], ["Al", 4.51, -10.81, 1.5], ["Al", 4.47, -10.76, 4.63], ["Al", 4.41, -7.55, -7.54], ["Al", 4.36, -7.62, -4.51], ["Al", 4.46, -7.75, -1.59], ["Al", 4.58, -7.86, 1.27], ["Al", 4.5, -7.73, 4.86], ["Al", 4.45, -4.56, -7.52], ["Al", 4.44, -4.57, -4.53], ["Al", 4.35, -4.83, -1.39], ["Al", 4.41, -4.51, 1.43], ["Al", 7.42, -10.63, -7.45], ["Al", 4.48, -13.82, 1.52], ["Al", 4.44, -1.25, -1.44], ["Al", 4.52, -1.45, 1.58], ["Al", 7.46, -16.86, -4.43], ["Al", 7.47, -13.85, -4.4], ["Al", 7.43, -13.79, -1.47], ["Al", 7.64, -10.78, -4.48], ["Al", 7.44, -10.8, -1.55], ["Al", 7.43, -10.97, 1.55], ["Al", 7.41, -10.81, 4.62], ["Al", 7.45, -7.63, -7.51], ["Al", 7.49, -7.9, -4.48], ["Al", 7.44, -7.64, -1.54], ["Al", 7.46, -7.38, 1.53], ["Al", 7.42, -7.61, 4.57], ["Al", 10.42, -13.75, -4.49], ["Al", 7.45, -4.58, -7.5], ["Al", 7.45, -4.28, -4.5], ["Al", 7.47, -4.58, -1.47], ["Al", 7.42, -4.56, 1.5], ["Al", 10.4, -10.72, -7.52], ["Al", 7.44, -13.81, 1.54], ["Al", 7.48, -1.53, -1.47], ["Al", 7.45, -1.57, 1.52], ["Al", 10.42, -7.71, -7.51], ["Al", 10.44, -4.63, -10.5], ["Al", 10.44, -13.52, -1.48], ["Al", 10.46, -10.71, -4.51], ["Al", 10.41, -10.68, -1.48], ["Al", 10.36, -10.7, 1.53], ["Al", 10.09, -10.73, 4.55], ["Al", 10.44, -7.71, -4.5], ["Al", 10.41, -7.67, -1.48], ["Al", 10.38, -7.67, 1.53], ["Al", 10.35, -7.66, 4.53], ["Al", 13.37, -13.79, -4.51], ["Al", 10.44, -4.88, -7.5], ["Al", 10.46, -4.6, -4.5], ["Al", 10.47, -4.6, -1.49], ["Al", 10.43, -4.6, 1.53], ["Al", 10.42, -4.6, 4.54], ["Al", 10.44, -1.51, -4.51], ["Al", 10.44, -1.56, -1.48], ["Al", 10.44, -1.58, 1.53], ["Al", 13.4, -7.69, -7.52], ["Al", 10.39, 1.54, 1.51], ["Al", 13.38, -13.77, -1.5], ["Al", 13.39, -10.73, -4.53], ["Al", 13.37, -10.72, -1.5], ["Al", 13.35, -10.73, 1.54], ["Al", 13.66, -10.72, 4.56], ["Al", 13.4, -7.68, -4.52], ["Al", 13.38, -7.74, -1.5], ["Al", 13.35, -7.7, 1.54], ["Al", 13.37, -7.67, 4.53], ["Al", 13.35, -7.71, 7.54], ["Al", 13.39, -4.62, -7.56], ["Al", 13.38, -4.64, -4.59], ["Al", 13.4, -4.91, -1.48], ["Al", 13.38, -4.67, 1.58], ["Al", 13.39, -4.65, 4.53], ["Al", 16.37, -11.02, -4.5], ["Al", 13.35, -1.47, -4.58], ["Al", 13.4, -1.27, -1.5], ["Al", 13.39, -1.51, 1.58], ["Al", 13.42, -1.52, 4.46], ["Al", 13.37, 1.56, 1.51], ["Al", 16.33, -4.56, -7.57], ["Al", 16.31, -13.8, -1.49], ["Al", 16.32, -10.8, -1.47], ["Al", 16.34, -10.76, 1.52], ["Al", 1.52, -13.79, 1.49], ["Al", 16.39, -7.44, -4.63], ["Al", 16.26, -7.94, -1.46], ["Al", 1.48, -10.84, -1.43], ["Al", 1.51, -10.79, 1.53], ["Al", 1.51, -10.74, 4.55], ["Al", 16.33, -4.5, -4.61], ["Al", 16.3, -4.3, -1.54], ["Al", 1.42, -7.73, -1.47], ["Al", 1.5, -7.84, 1.55], ["Al", 4.48, -14.05, -7.47], ["Al", 16.31, -1.5, -4.54], ["Al", 1.43, -4.59, -4.55], ["Al", 1.56, -4.84, -1.38], ["Al", 1.57, -4.55, 1.46], ["Al", 1.51, -1.21, -1.48], ["Al", 4.39, -7.51, -10.44], ["Rh", 0.09, -6.14, 2.73], ["Rh", 17.81, -15.29, -2.98], ["Rh", 2.95, -15.41, -5.97], ["Rh", 2.94, -15.36, -2.98], ["Rh", 2.95, -12.36, -5.74], ["Rh", 2.95, -12.34, -2.91], ["Rh", 2.99, -12.33, 0.01], ["Rh", 2.99, -12.28, 2.99], ["Rh", 2.96, -9.11, -9.11], ["Rh", 2.89, -9.1, -6.14], ["Rh", 2.89, -9.25, -2.87], ["Rh", 2.99, -9.4, 0.04], ["Rh", 3.01, -9.37, 3.05], ["Rh", 2.94, -6.05, -9.05], ["Rh", 2.93, -6.06, -6.06], ["Rh", 2.94, -6.14, -3.04], ["Rh", 2.96, -6.64, 0.04], ["Rh", 3.14, -5.92, 3.03], ["Rh", 2.96, -3.05, -6.1], ["Rh", 2.92, -3.09, -3.28], ["Rh", 2.91, -2.62, 0.26], ["Rh", 2.98, 0.14, 0.08], ["Rh", 5.93, -15.4, -5.94], ["Rh", 5.94, -15.37, -2.95], ["Rh", 5.95, -12.53, -5.82], ["Rh", 5.95, -12.37, -2.94], ["Rh", 5.95, -12.31, 0.02], ["Rh", 5.95, -12.31, 3.05], ["Rh", 5.95, -9.07, -8.99], ["Rh", 5.89, -8.92, -6.03], ["Rh", 5.9, -9.2, -3.09], ["Rh", 6.0, -9.26, -0.24], ["Rh", 5.98, -9.32, 3.33], ["Rh", 5.97, -9.24, 6.17], ["Rh", 5.95, -6.06, -8.99], ["Rh", 5.9, -6.04, -6.05], ["Rh", 5.88, -6.1, -2.96], ["Rh", 5.95, -6.16, -0.01], ["Rh", 5.92, -5.99, 3.01], ["Rh", 5.94, -3.03, -6.03], ["Rh", 6.06, -3.02, -2.94], ["Rh", 6.03, -3.04, 0.02], ["Rh", 5.96, -3.03, 3.03], ["Rh", 5.98, 0.01, 0.06], ["Rh", 8.91, -15.35, -2.98], ["Rh", 8.96, -12.24, -5.97], ["Rh", 8.95, -12.26, -2.98], ["Rh", 8.93, -12.25, 0.03], ["Rh", 8.92, -12.31, 3.04], ["Rh", 8.95, -9.2, -6.01], ["Rh", 8.94, -9.22, -2.99], ["Rh", 8.9, -9.18, -0.04], ["Rh", 8.87, -9.17, 3.09], ["Rh", 8.89, -9.19, 6.07], ["Rh", 8.93, -6.14, -9.0], ["Rh", 8.99, -6.16, -6.0], ["Rh", 8.99, -6.12, -2.96], ["Rh", 8.96, -6.11, 0.01], ["Rh", 8.92, -6.09, 3.04], ["Rh", 8.93, -3.02, -5.99], ["Rh", 9.0, -3.05, -2.98], ["Rh", 8.99, -3.08, 0.02], ["Rh", 8.93, -3.08, 3.02], ["Rh", 8.93, -0.04, 0.04], ["Rh", 11.93, -15.33, -3.04], ["Rh", 11.91, -12.25, -6.0], ["Rh", 11.91, -12.23, -3.01], ["Rh", 11.9, -12.2, -0.01], ["Rh", 11.87, -12.32, 2.96], ["Rh", 11.9, -9.21, -6.02], ["Rh", 11.88, -9.2, -3.0], ["Rh", 11.87, -9.2, 0.02], ["Rh", 11.87, -9.13, 3.01], ["Rh", 11.88, -9.14, 6.05], ["Rh", 11.91, -6.18, -9.03], ["Rh", 11.93, -6.19, -6.02], ["Rh", 11.91, -6.18, -3.01], ["Rh", 11.89, -6.18, 0.03], ["Rh", 11.87, -6.13, 3.04], ["Rh", 11.88, -6.15, 6.02], ["Rh", 11.96, -3.06, -6.04], ["Rh", 11.94, -3.09, -3.12], ["Rh", 11.95, -3.11, 0.14], ["Rh", 11.89, -3.09, 3.06], ["Rh", 11.87, -0.05, 0.08], ["Rh", 11.86, 0.0, 3.02], ["Rh", 14.85, -15.33, -3.0], ["Rh", 14.84, -12.29, -3.0], ["Rh", 14.84, -12.26, 0.0], ["Rh", 14.86, -12.26, 2.98], ["Rh", 14.84, -9.21, -6.04], ["Rh", 14.8, -9.24, -3.01], ["Rh", 14.82, -9.26, 0.05], ["Rh", 14.87, -9.22, 3.03], ["Rh", 14.88, -9.17, 6.05], ["Rh", 14.86, -6.12, -6.1], ["Rh", 14.89, -6.11, -3.17], ["Rh", 14.86, -6.21, 0.16], ["Rh", 14.84, -6.22, 3.07], ["Rh", 14.88, -6.21, 6.03], ["Rh", 14.86, -3.03, -6.09], ["Rh", 14.8, -3.04, -3.18], ["Rh", 14.83, -3.07, 0.15], ["Rh", 14.88, -3.14, 3.01], ["Rh", 14.84, 0.02, 0.02], ["Rh", 14.82, 0.06, 3.02]]}, "notes_on_the_results": {"doubts": ["A cell changed its shape by 3%, which a film's surroundings might not allow.", "A relaxation stopped early, with forces of up to 0.18 eV/Å and pressures of up to 0.1 GPa."]}, "run_times": ["relaxations with the learned potential PET-MAD, and not DFT, 5 runs (55 to 225 atoms): 32 to 149 s each on 4 vCPUs (AMD EPYC).", "PBEsol relaxation, in VASP, 10 runs (212 to 225 atoms): 560 to 8,425 s each on 32 vCPUs (AMD EPYC, Intel Xeon).", "r²SCAN single point with optical matrix elements, in VASP, 6 runs (212 to 225 atoms): 1,160 to 3,825 s each on 32 vCPUs (AMD EPYC, Intel Xeon).", "PBEsol single point with optical matrix elements, in VASP, 6 runs (212 to 225 atoms): 842 to 2,175 s each on 32 vCPUs (AMD EPYC, Intel Xeon).", "LDA single point with optical matrix elements, in VASP, 6 runs (212 to 225 atoms): 1,152 to 2,261 s each on 32 vCPUs (AMD EPYC, Intel Xeon)."]}